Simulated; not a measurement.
{"formula": "LiPuO2", "space_group": "P2_1/c", "property": "orbital make-up of the electronic states", "method": {"name": "r²SCAN+U (U = 1 eV on Pu), with Löwdin's projections of the states", "program": "dft", "known_error": "We haven't tested it with a U on an f shell, and without a U another choice of orbitals often changes a share by 10 to 60% of itself, and typically moves a centre by 0.1 eV, or by 0.3 for an early metal's d and 0.7 for a metal's p."}, "notes": ["The DFT code projects the states on free atoms' orbitals, made orthogonal by Löwdin's method, and our own script averages over energy, so counts and shares are approximate.", "A shell's centre is the mean energy of the middle 80% of its filled states, over all its element's atoms, and its marks are the means around their 10% and 90% points. Its count includes its share of the bonds, so a formally empty shell has one too.", "What a shell has below the lowest energy that is counted, as in the 2s bands of N, O and F, is left out, so its count can be short.", "Energies are from the valence-band top, and states are counted down to −12 eV. A shell may have gaps between its marks, so its centre is a mean and needn't be a level. Weight in a distant band can pull a mark far out, and the centre too.", "The U lowers the filled states of the shell that it acts on and raises the empty ones, so these figures depend on its size.", "In reality the 5f states of Pu are much changed by spin–orbit coupling and by correlation, which are left out, so their figures are only a rough guide.", "The shares of the highest filled and the lowest empty state are means over any states that are degenerate with them. Those within 0.3 eV can differ, since a flatter band nearby can outweigh that state.", "The rest of the states lies in shells that aren't named, such as most elements' outer s, or in no orbital, as between the atoms. At the lowest empty state it is so large that the named shells are a poor description. Most metals' empty p shells aren't projected on, so their neighbours' counts and shares take in part of that weight.", "The d shell of Pu is wide enough to take in part of the neighbours' states, so its weight in the filled states can be too high.", "The remaining notes are on the crystal's structure and ground state.", "With spin–orbit coupling a gap in r²SCAN+U is usually too narrow, so it needn't be nearer the real one than the gap without.", "r²SCAN+U can choose the wrong magnetic order, or give one to a crystal that really has none."], "caution": "The crystal's structure or ground state is in some doubt; see the notes after the results.", "structure": {"cell": {"a": 6.508, "b": 6.092, "c": 6.761, "beta": 120.56}, "sites": [["Li", "4e", 0.183, 0.1692, 0.397], ["Pu", "4e", 0.2768, 0.6385, 0.5417], ["O", "4e", 0.0517, 0.5974, 0.7313], ["O", "4e", 0.4673, 0.1965, 0.112]], "relaxed_in": "r²SCAN+U (U = 1 eV on Pu)", "starting_structure": "a calculated one from the Alexandria database"}, "values": {"filled_shells": {"Pu 6d": {"electrons_per_atom": 1.3, "centre_eV": -4.48, "lower_mark_eV": -5.2, "upper_mark_eV": -3.1}, "Pu 5f": {"electrons_per_atom": 5.2, "centre_eV": -0.62, "lower_mark_eV": -2.8, "upper_mark_eV": 0.0}, "O 2p": {"electrons_per_atom": 4.9, "centre_eV": -4.01, "lower_mark_eV": -5.0, "upper_mark_eV": -3.0}}, "shares_within_0.3_eV_of_the_valence_band_top_percent": {"Pu 5f": 93, "O 2p": 5, "Pu 6d": 1, "the rest": 1}, "shares_within_0.3_eV_of_the_conduction_band_bottom_percent": {"Pu 5f": 63, "Pu 6d": 6, "O 2p": 4, "the rest": 28}, "shares_of_the_highest_filled_state_percent": {"Pu 5f": 94, "O 2p": 5, "the rest": 1}, "shares_of_the_lowest_empty_state_percent": {"Pu 5f": 31, "Pu 6d": 3, "O 2p": 2, "the rest": 65}}, "ground_state": {"method": "r²SCAN+U", "program": "dft", "energy_above_hull_meV_per_atom": 33, "magnetic_order": "antiferromagnetic"}, "notes_on_the_results": {"notes": ["The remaining notes are on the crystal's structure and ground state.", "The ground state's moments on plutonium are the spins alone, without the orbital moments that spin–orbit coupling brings. The real moments on plutonium, and their order, may be quite different, or they may vanish.", "The electrons with a U may settle in several states, and this is the lowest that a search found in this cell."]}, "run_times": {"this_property": ["r²SCAN+U single point with density of states (32 atoms, 48 k-points, 360-point k-mesh for the density of states, spin-polarised): 2.6 min on 16 vCPUs (Intel Xeon)."]}}